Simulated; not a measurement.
{"formula": "NaCaSiO3(OH)", "space_group": "P2_1", "property": "point defect", "of": {"defect": "O vacancy", "site": ["O", "2a", 0.2885, 0.6928, 0.2884]}, "method": {"name": "DD-RSH-CAM supercell at one k-point, with the atoms held where r²SCAN left them after a search in PBEsol, and corrected for its size", "program": "VASP 6.6.1, with our DFT code for the band gap and the permittivities, and pydefect 0.10.1 for the correction", "known_error": "Seven anion vacancies' levels were 0.2 eV from measured ones on average."}, "notes": ["Only the nearest neighbours are listed, so longer bonds may be left out.", "In our tests on nine oxides of Zn, Cd or main-group metals, DD-RSH-CAM's gap was always wider than the measured one, by 0.7 eV on average. So this gap may be too wide, and levels may lie nearer one edge or both than is given.", "The remaining notes are on the crystal's structure and ground state.", "The gap in r²SCAN is typically 20 to 30% too narrow, by our tests."], "caution": "Some of these results are doubtful; see the notes after them.", "structure": {"cell": {"a": 5.4, "b": 7.033, "c": 5.453, "beta": 116.46}, "sites": [["Na", "2a", 0.1376, 0, 0.2572], ["Ca", "2a", 0.504, 0.2516, -0.007], ["H", "2a", 0.4603, 0.268, 0.4639], ["Si", "2a", 0.1566, 0.5116, 0.3737], ["O", "2a", 0.1755, 0.0024, 0.802], ["O", "2a", 0.2651, 0.5047, 0.7032], ["O", "2a", 0.2885, 0.6928, 0.2884], ["O", "2a", 0.2888, 0.315, 0.2948]], "relaxed_in": "r²SCAN", "starting_structure": "a measured one from the Crystallography Open Database"}, "values": {"host_band_gap_eV": 8.77, "stable_charges": [2, 0], "further_charges_may_be_stable": true, "transition_levels": [{"charges": "+2/0", "above_valence_band_eV": 4.09, "below_conduction_band_eV": 4.68}]}, "ground_state": {"method": "r²SCAN", "program": "our DFT code", "energy_above_hull_meV_per_atom": 0, "magnetic_order": "none"}, "notes_on_the_results": {"notes": ["Charges from +2 to 0 were calculated, in a supercell of 96 atoms whose images lie 9.8 Å apart. There, at one mean-value k-point, away from Γ, VASP relaxed ten defect structures with PBEsol, and then, with r²SCAN, the best at each charge that the defect held. A relaxation stops, often at its first step in the second functional, once it is predicted to gain under 4 meV more in the first or 8 meV in the second, and that gain is counted. One that runs out of steps may have up to 50 meV left. The size correction (after Kumagai and Oba) uses a static permittivity of 6.8 to 12.1 by axis. Of three sites it is on the one that is lowest at a charge of +2, by 0.04 and 0.08 eV in PBEsol. Its other charges were started only there, and on another site its levels may differ. Of the four sites that O has, only three were calculated.", "VASP then ran DD-RSH-CAM on three of the defect's structures and on the perfect cell, with the atoms held. Those are the states that were stable in r²SCAN or might become so, and the hybrid hasn't tested any other charge. The valence-band top is the perfect cell's highest level, moved by r²SCAN's step from its k-point to the true top, and the gap of 8.8 eV is DD-RSH-CAM's by our DFT code. DD-RSH-CAM's share of exact exchange falls from 100% at short range to 38% at long range, which is the inverse of the crystal's electronic permittivity, and is half way between at 0.3 Å.", "As the Fermi level rises through the gap, the defect's charge goes from +2 to 0. (+2/0) lies 4.09 eV above the valence-band top and 4.68 eV below the conduction-band bottom. It takes more than one electron at once (negative U), and there the charge +1 lies 0.55 eV higher. No negative state was found to be stable in the gap.", "Counting from the valence-band top, the study from r²SCAN's energies, in HSE06's gap of 6.3 eV, has (+2/0) at 2.16 eV. That puts (+2/0) 4.14 eV below HSE06's conduction-band bottom.", "At a charge of +2, its nearest H (at first 1.52 Å away) moves by under 0.05 Å on average, and its nearest Si (at first 1.63 Å away) moves about 0.55 Å outwards. At a charge of 0, one H atom nearby moves 1.7 Å, into the empty site, and then has 1 Si at 1.50 Å.", "At a charge of +2, DD-RSH-CAM leaves a force of 1.8 eV/Å, net of any in the perfect cell, on an atom, so that state might gain up to some tenths of an eV by relaxing.", "No run was made at a negative charge, since the search stops where PBEsol shows no level of the defect's own for more electrons, so such a state isn't ruled out."]}, "run_times": {"this_property": ["Our DFT code, r²SCAN DFPT permittivity and Born charges with their ground state (16 atoms, 48 k-points, further k-points of its own for the field's response): 13 s on 16 vCPUs (AMD EPYC).", "Our DFT code, RPA@r²SCAN dielectric matrix at one q-point with its ground state (16 atoms, 4 k-points, 774 empty bands, 150 eV screening cutoff): 16 s on 16 vCPUs (AMD EPYC).", "Our DFT code, DD-RSH-CAM single point (16 atoms, 32 k-points): 59 s on 16 vCPUs (Intel Xeon).", "Our DFT code, DD-RSH-CAM's screened stand-in single point with band energies (16 atoms, 32 k-points, bands at 1 k-point): 60 s on 16 vCPUs (Intel Xeon).", "Our DFT code, r²SCAN single point (16 atoms, 48 k-points): 11 s on 4 vCPUs (Intel Xeon Platinum 8488C).", "Our DFT code, HSE06 single point with band energies (16 atoms, 32 k-points, bands at 1 k-point): 38 s on 16 vCPUs (AMD EPYC).", "Our DFT code, r²SCAN single point with band energies (16 atoms, 96 k-points, bands at 4 k-points): 22 s on 4 vCPUs (AMD EPYC).", "Our DFT code, r²SCAN DFPT Γ-point phonons, permittivity and Born charges with their ground state (16 atoms, 48 k-points, further k-points of its own for the field's response): 29 s on 16 vCPUs (AMD EPYC).", "pydefect, finite-size charge corrections, 11 runs: 2 to 6 s each on 4 vCPUs, summing to 41 s.", "Its runs, timed or not, include those on the perfect crystal, and the semilocal search for the defect's structures."]}}